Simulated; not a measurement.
{"formula": "KH2Br", "space_group": "Pmmn", "property": "refractive index and optical absorption", "method": {"name": "r²SCAN+rVV10 by independent particles, moved to HSE06's gap, without excitons, local fields, phonons or spin–orbit coupling", "program": "dft", "known_error": "In our tests on 54 crystals with direct gaps over 1.2 eV, it missed the refractive index measured below the gap by 3% on average, while Abbe numbers were about a quarter too high, and absorption near the edge was often only half the measured."}, "notes": ["Local fields would lower the index and the absorption most for light polarised perpendicular to its layers. In our tests on four layered semiconductors, that index less the one within the layers was 0.2 to 0.6 too high, so a large birefringence may be half the real one, and a small one many times too small or of the wrong sign.", "The onsets rest on HSE06's gap, which is too narrow in such halides, and leave out excitons, which lower a real edge and so take back part of that error. In our tests on five, that gap lay from 1.5 eV under the measured edge of absorption to 0.3 above it.", "Coordinates of k are in the reciprocal axes of the conventional cell.", "The remaining notes are on the crystal's structure and ground state.", "The gap in r²SCAN+rVV10 is typically 20 to 30% too narrow, by our tests."], "caution": "Some of these results are doubtful; see the notes after them.", "values": {"refractive_index_at_long_wavelengths": 1.54, "electronic_permittivity": 2.38, "refractive_index_at_589_nm": 1.56, "refractive_index_at_589_nm_by_polarisation": {"along a": 1.55, "along b": 1.59, "along c": 1.55}, "birefringence_at_long_wavelengths": 0.034, "birefringence_at_589_nm": 0.034, "abbe_number": 39, "onset_of_direct_absorption_at_1_per_μm_eV": 6.17, "onset_above_band_gap_eV": 0.04, "onset_of_direct_absorption_at_10_per_μm_eV": 6.56, "direct_absorption_at_589_nm_per_μm": 0, "efficiency_of_an_ideal_solar_cell_0.5_μm_thick_by_direct_absorption_percent": 0.0}, "structure": {"origin_choice": 2, "cell": {"a": 4.508, "b": 4.659, "c": 8.643}, "sites": [["K", "2a", 0.25, 0.25, 0.1898], ["H", "4e", 0.25, 0.6699, 0.5321], ["Br", "2a", 0.25, 0.25, 0.814]], "relaxed_in": "r²SCAN+rVV10", "starting_structure": "a calculated one from the Open Quantum Materials Database"}, "ground_state": {"method": "r²SCAN+rVV10", "program": "dft", "energy_above_hull_meV_per_atom": 38, "magnetic_order": "none"}, "notes_on_the_results": {"notes": ["Every transition is moved up by 0.59 eV, which makes the least direct gap 6.14 eV, as in HSE06. That is also its band gap, to within 0.02 eV.", "The transition across r²SCAN+rVV10's least direct gap, at the zone-boundary point k = (0, 0, 0.5), is allowed: its Kane energy 2|p|²/m is 2.71 eV, as a mean over polarisations (8.1 along a, 0.00 along b and 0.00 along c). Another strong transition lies only 0.08 eV higher, and isn't counted.", "Some polarisation reaches 1 per μm at 6.14 eV, and at 6.26 eV all of them do, a spread of 0.11 eV. By axis, it is first reached at 6.14 eV along a, 6.26 eV along b and 6.19 eV along c.", "Up to 13 eV, the mean ε₂, smoothed by 0.1 eV, has peaks of 2.6 at 7.4 eV, 3.4 at 8.2 eV and 3.6 at 11.6 eV.", "Spin–orbit coupling, which is left out, narrows the least direct gap by 0.15 eV, and may move the onsets by as much.", "The remaining notes are on the crystal's structure and ground state.", "The crystal's relaxation began in space group P2_1/m with 8 atoms in the primitive cell, and ended within 0.03 Å of the higher symmetry of space group Pmmn."]}, "run_times": {"this_property": ["HSE06 single point with band energies (8 atoms, 36 k-points, bands at 7 k-points): 5 s on 16 vCPUs (AMD EPYC).", "r²SCAN+rVV10 single point with independent-particle optics (8 atoms, 100 k-points, 50-point k-mesh for the optics, 56 bands, k·p interpolation between the k-points): 36 s on 4 vCPUs (Intel Xeon).", "r²SCAN+rVV10 single point with independent-particle optics (8 atoms, 100 k-points, 1 k-point for the optics, 23 empty bands): 18 s on 4 vCPUs (Intel Xeon).", "Together these used 4.9 vCPU-minutes."]}}